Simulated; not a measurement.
{"formula": "SrTeO3", "space_group": "C2", "property": "refractive index and optical absorption", "method": {"name": "r²SCAN by independent particles, moved to HSE06's gap, without excitons, local fields, phonons or spin–orbit coupling", "program": "dft", "known_error": "In our tests on 54 crystals with direct gaps over 1.2 eV, it missed the refractive index measured below the gap by 3% on average, while Abbe numbers were about a quarter too high, and absorption near the edge was often only half the measured."}, "notes": ["If p, d or f levels of Te form a band edge, spin–orbit coupling mixes them, which can brighten a weak or forbidden transition, though not one that parity forbids, and can shrink the spread between polarisations.", "Coordinates of k are in the reciprocal axes of the conventional cell.", "The remaining notes are on the crystal's structure and ground state.", "The gap in r²SCAN is typically 20 to 30% too narrow, by our tests."], "values": {"refractive_index_at_long_wavelengths": 1.85, "electronic_permittivity": 3.43, "refractive_index_at_589_nm": 1.89, "refractive_index_at_589_nm_by_polarisation": {"at 9° from c": 1.84, "nearly perpendicular to the bc plane": 1.9, "along b": 1.94}, "birefringence_at_long_wavelengths": 0.088, "birefringence_at_589_nm": 0.097, "abbe_number": 30, "onset_of_direct_absorption_at_1_per_μm_eV": 4.79, "onset_above_band_gap_eV": 0.07, "onset_of_direct_absorption_at_10_per_μm_eV": 5.13, "direct_absorption_at_589_nm_per_μm": 0, "efficiency_of_an_ideal_solar_cell_0.5_μm_thick_by_direct_absorption_percent": 0.0}, "structure": {"cell": {"a": 28.214, "b": 5.913, "c": 15.324, "beta": 122.09}, "sites": [["Sr", "2a", 0, 0, 0], ["Sr", "2b", 0, 0.492, 0.5], ["Sr", "4c", 0.1226, 0.0126, 0.6065], ["Sr", "4c", 0.1228, 0.5391, 0.4173], ["Sr", "4c", 0.1271, 0.5301, 0.1572], ["Sr", "4c", 0.2443, 0.0558, 0.2805], ["Sr", "4c", 0.2471, 0.5633, 0.1112], ["Te", "4c", 0.0069, 0.0302, 0.3494], ["Te", "4c", 0.0213, 0.5261, 0.8523], ["Te", "4c", 0.1133, 0.0392, 0.2774], ["Te", "4c", 0.1471, 0.5558, 0.7811], ["Te", "4c", 0.1495, 0.0145, 0.0017], ["Te", "4c", 0.2372, 0.0477, 0.5814], ["O", "4c", 0.019, 0.2294, 0.8868], ["O", "4c", 0.0436, 0.1341, 0.6178], ["O", "4c", 0.0468, 0.7901, 0.4394], ["O", "4c", 0.0505, 0.6688, 0.9791], ["O", "4c", 0.0549, 0.6067, 0.2144], ["O", "4c", 0.0609, 0.253, 0.427], ["O", "4c", 0.0858, 0.6355, 0.655], ["O", "4c", 0.0965, 0.0951, 0.1447], ["O", "4c", 0.1621, 0.2846, 0.3376], ["O", "4c", 0.1679, 0.816, 0.3156], ["O", "4c", 0.1705, 0.2941, 0.0678], ["O", "4c", 0.176, 0.3029, 0.7522], ["O", "4c", 0.1794, 0.8308, 0.1185], ["O", "4c", 0.1831, 0.8186, 0.5459], ["O", "4c", 0.1925, 0.2948, 0.5705], ["O", "4c", 0.1938, 0.7621, 0.7707], ["O", "4c", 0.2094, 0.9533, 0.985], ["O", "4c", 0.233, 0.4973, 0.2783]], "relaxed_in": "r²SCAN", "starting_structure": "a measured one from the Crystallography Open Database"}, "ground_state": {"method": "r²SCAN", "program": "dft", "energy_above_hull_meV_per_atom": 0, "magnetic_order": "none"}, "notes_on_the_results": {"notes": ["Every transition is moved up by 0.87 eV, which makes the least direct gap 4.74 eV, as in HSE06. The band gap in HSE06 is 4.71 eV, and without phonons nothing is absorbed between the two.", "The transition across r²SCAN's least direct gap, at the zone-boundary point k = (0.5, 0.5, −0.5), is weak: its Kane energy 2|p|²/m is 0.07 eV, as a mean over polarisations. The first transition at that point whose mean Kane energy is 1 eV or more lies 0.87 eV higher.", "Some polarisation reaches 1 per μm at 4.74 eV, and at 4.93 eV all of them do, a spread of 0.20 eV.", "Up to 12 eV, the mean ε₂, smoothed, has peaks of 3.5 at 5.9 eV and 4.1 at 9.1 eV.", "The onsets share the error of HSE06's gap. In our tests on crystals other than halides to which it gave 4 to 6 eV, HSE06 missed 14 measured band gaps by 0.4 eV on average, nearly always too narrow, and 28 edges of absorption by as much, either way."]}, "run_times": {"this_property": ["HSE06 single point with band energies (60 atoms, 9 k-points, bands at 3 k-points): 14 min on 32 vCPUs (AMD EPYC).", "r²SCAN single point with independent-particle optics, 2 runs (60 atoms, 24 k-points): 4.1 min (1 k-point for the optics, 175 empty bands) and 19 min (273 empty bands) on 16 vCPUs.", "Together these used 14 vCPU-hours."]}}